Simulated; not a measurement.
{"formula": "BaEuZnS3", "space_group": "Cmcm", "property": "orbital make-up of the electronic states", "method": {"name": "r²SCAN+rVV10, with Löwdin's projections of the states", "program": "our DFT code", "known_error": "In our tests on 61 crystals, our DFT code and VASP agreed within 0.05 eV on a centre and 1 point on a share nine times in ten, but another choice of orbitals often changes a share by 10 to 60% of itself, and typically moves a centre by 0.1 eV, or by 0.3 for an early metal's d and 0.7 for a metal's p."}, "notes": ["Our DFT code projects the states on free atoms' orbitals, made orthogonal by Löwdin's method, and our own script averages over energy, so counts and shares are approximate.", "A shell's centre is the mean energy of the middle 80% of its filled states, over all its element's atoms, and its marks are the means around their 10% and 90% points. Its count includes its share of the bonds, so a formally empty shell has one too.", "In our tests against measurement (in arXiv:1505.05245 and arXiv:2007.11150), r²SCAN put the d states of Zn and Cd 1.6 to 3.2 eV too high.", "Energies are from the Fermi level, and states are counted down to −12 eV, or −17 for Ba 5p, Eu 5d, Zn 3d and S 3p. A shell may have gaps between its marks, so its centre is a mean and needn't be a level. Weight in a distant band can pull a mark far out, and the centre too.", "Densities of states are of both spins, and are converged to about 5%, except beside narrow peaks and in dips. Those at the Fermi level are averaged over about 0.1 eV, so beside a steep edge they take in its tail.", "The rest of the states lies in shells that aren't named, such as most elements' outer s, or in no orbital, as between the atoms. Most metals' empty p shells aren't projected on, so their neighbours' counts and shares take in part of that weight.", "The empty d shell of Ba is projected on for the shares, and not for the counts.", "The d shells of Ba and Eu are wide enough to take in part of the neighbours' states, so their weight in the filled states and at the Fermi level can be too high.", "These states are calculated without spin–orbit coupling, which would split Ba 5p and Eu 4f.", "The remaining notes are on the crystal's structure and ground state.", "r²SCAN can make the volume of a compound of divalent Eu 5% too small."], "caution": "Some of these results are doubtful; see the notes after them.", "values": {"filled_shells": {"Ba 5p": {"electrons_per_atom": 6.0, "centre_eV": -14.45, "lower_mark_eV": -15.2, "upper_mark_eV": -13.4}, "Eu 5d": {"electrons_per_atom": 1.6, "centre_eV": null, "lower_mark_eV": null, "upper_mark_eV": -3.3}, "Eu 4f": {"electrons_per_atom": 6.9, "centre_eV": -0.21, "lower_mark_eV": -0.3, "upper_mark_eV": -0.1}, "Zn 3d": {"electrons_per_atom": 10.0, "centre_eV": -8.62, "lower_mark_eV": -8.8, "upper_mark_eV": -8.3}, "S 3p": {"electrons_per_atom": 5.0, "centre_eV": -4.09, "lower_mark_eV": -6.1, "upper_mark_eV": -3.1}}, "states_at_the_fermi_level_per_eV_per_atom": 0.2, "mean_states_per_eV_per_atom_in_ranges_from_the_fermi_level": {"−1.5 to 0 eV": 0.78, "−0.3 to 0 eV": 3.72, "0 to 0.3 eV": 0.06, "0 to 1.5 eV": 0.21}, "shares_at_the_fermi_level_percent": {"Eu 4f": 91, "Ba 5d": 3, "S 3p": 2, "Eu 5d": 2, "the rest": 1}, "states_at_the_fermi_level_per_eV_per_atom_of_its_element": {"Ba 5d": 0.034, "Eu 5d": 0.025, "Eu 4f": 1.1, "Zn 3d": 0.001, "S 3p": 0.01}}, "structure": {"cell": {"a": 4.116, "b": 13.557, "c": 10.85}, "sites": [["Ba", "4c", 0, 0.2558, 0.25], ["Eu", "4a", 0, 0, 0], ["Zn", "4c", 0, 0.5361, 0.25], ["S", "4c", 0, 0.9351, 0.25], ["S", "8f", 0, 0.3627, 0.5783]], "relaxed_in": "r²SCAN+rVV10", "starting_structure": "a calculated one from the Open Quantum Materials Database"}, "ground_state": {"method": "r²SCAN+rVV10", "program": "our DFT code", "energy_above_hull_meV_per_atom": 46, "magnetic_order": "antiferromagnetic", "kind_of_order_is_decided_in_this_method": false}, "notes_on_the_results": {"notes": ["Part of Eu 5d lies far down, among the s bands, which pull its lower mark down to −14.4 eV, and can pull its centre too, which comes out at −6.31 eV, so neither is given as a value.", "Averaged over about 0.1 eV, the curve that gives the ranges' means has 0.569 at its own Fermi level, so the figures at the Fermi level depend much on how the states are smeared and sampled.", "Within 1.5 eV of the Fermi level the density of states, per eV and atom and averaged over about 0.1 eV, is highest (4.71) at −0.20 eV. It stays above half of that from −0.33 to −0.08 eV. Unaveraged, it is under 0.002, as in a gap or a very light band, from about −2.66 to −0.36 eV.", "The remaining notes are on the crystal's structure and ground state.", "The magnetic order is undecided, since the lowest states are too close to rank with confidence.", "r²SCAN puts europium's filled 4f states too high, which often closes a gap. In that functional the crystal's electrons nearly fill whole bands, so the real one may well be a semiconductor.", "r²SCAN+rVV10 can choose the wrong magnetic order in a metal."]}, "run_times": {"this_property": ["Our DFT code, r²SCAN+rVV10 single point with density of states, 2 runs (12 atoms, 324 k-points, 1,734-point k-mesh for the density of states, spin-polarised): 3.9 to 4.9 min each on 16 vCPUs (Intel Xeon).", "Of these, the runs added for the analysis of the shells (methods run: r²SCAN+rVV10) used 62 vCPU-minutes.", "Of these, the runs added for the analysis of the Fermi level (methods run: r²SCAN+rVV10) used 78 vCPU-minutes.", "A calculation may also rest on runs that weren't added for it."]}}